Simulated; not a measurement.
{"formula": "BaTiO3", "space_group": "P4mm", "property": "a dopant's or impurity's charge states, levels and formation energy", "of": {"defect": "Pb on Ba's site"}, "series": ["Guests on Ba's site in BaTiO3 (P4mm)", "Pb on Ba's site in different crystals"], "results": {"r²SCAN": {"method": {"name": "r²SCAN supercell at one k-point, searched from several starting structures in PBEsol, corrected for its size, and set against HSE06's band edges, with the energies of the states that are stable or nearly so from a larger supercell of 130 atoms", "program": "VASP 6.6.1 for the supercells and the alignment of the band edges, and our DFT code for the host's permittivities, gap in HSE06 and competing phases, with our own scripts for the search, the relaxations and the size correction", "known_error": "As it's run here, against 16 measured levels of s and p elements on a site (12 in Si or Ge), this method was 0.09 eV off on average, or 7% of the gap (34% at worst), where guessing mid-gap is 31% off. That passed our mark. It gave no value for 2 more. The tests of the method as it's run here weren't blind: the calculation, and our rules for which values count, were refined after results on those cases had been seen, though nothing was fitted to them. Formation energies were checked only for 8 interstitial 3d metals in Si, and were 0.43 eV (16%) from measured ones on average, and mostly too low.", "formation_energies": "They are VASP's, all raised by 0.15 eV, which is our DFT code's difference from it on single points at a charge of 0, each with its own elements. That is because VASP's PAW files here are lighter."}, "values": {"host_band_gap_in_HSE06_eV": 3.31, "stable_charges": [0], "further_charges_may_be_stable": true, "transition_levels": [], "formation_energy_with_fermi_level_at_valence_band_top_eV": {"0": 0.05}, "formation_energy_with_fermi_level_in_mid_gap_eV": 0.05, "growth_for_these_energies": {"favours_the_defect": "most", "chemical_potentials_from_elements_at_0_K_eV": {"Pb": 0.0, "Ba": -4.29}, "in_equilibrium_with": ["solid PbTiO₃ from the Materials Project"]}}, "bader_charges": {"method": "Bader's partition of r²SCAN's density in our DFT code, on VASP's structures and spins, in units of e. They are usually much smaller than formal charges.", "by_the_cell's_charge": {"0": {"guest": 1.43, "atom_that_it_replaces": 1.57, "nearest_neighbours": [{"element": "O", "count": 8, "mean_charge": -1.28, "in_the_perfect_crystal": -1.29}]}}}, "second_code": {"method": "Our DFT code repeated the stable states in r²SCAN as single points on VASP's structures and spins, with its own PAW files and its own energies of the elements. It then searched each for a lower electronic state, with the spin free and the atoms held. The structures, the band edges, any change in a larger supercell and any hydrogen-like estimate are taken from the first calculation, so those aren't checked.", "formation_energy_from_the_elements_in_mid_gap": {"VASP_eV": 4.19, "dft_eV": 4.34, "difference_as_percent": 3.7}, "search_by_charge": {"0": "It found no state more than 0.05 eV lower."}}}, "HSE06": {"method": {"name": "HSE06 supercell at one k-point, with the atoms relaxed from where r²SCAN left them after a search in PBEsol, and corrected for its size, with r²SCAN's changes of energy in a larger supercell of 130 atoms", "program": "Our DFT code, after the semilocal runs in VASP 6.6.1, with our own scripts for the search, the relaxations and the size correction", "known_error": "As it's run here, against 18 measured levels of s and p elements on a site (13 in Si or Ge), this method was 0.08 eV off on average, or 9% of the gap (36% at worst), and mostly too high, where guessing mid-gap is 32% off. That passed our mark. The tests of the method as it's run here weren't blind: the calculation, and our rules for which values count, were refined after results on those cases had been seen, though nothing was fitted to them."}, "values": {"host_band_gap_eV": 3.35, "stable_charges": [0], "further_charges_may_be_stable": true, "transition_levels": []}}, "DD-RSH-CAM": {"method": {"name": "DD-RSH-CAM supercell at one k-point, with the atoms relaxed from where r²SCAN left them after a search in PBEsol, and corrected for its size, with r²SCAN's changes of energy in a larger supercell of 130 atoms", "program": "Our DFT code, after the semilocal runs in VASP 6.6.1, with our own scripts for the search, the relaxations and the size correction", "known_error": "As it's run here, against 16 measured levels of s and p elements on a site (13 in Si or Ge), this method was 0.10 eV off on average, or 10% of the gap (42% at worst), and mostly too high, where guessing mid-gap is 31% off. That passed our mark. It gave no value for 2 more. The tests of the method as it's run here weren't blind: the calculation, and our rules for which values count, were refined after results on those cases had been seen, though nothing was fitted to them."}, "values": {"host_band_gap_eV": 4.31, "stable_charges": [0], "further_charges_may_be_stable": true, "transition_levels": []}}}, "agreement": "The functionals r²SCAN, HSE06 and DD-RSH-CAM agree that this defect stays neutral, with no donor or acceptor level. Further charges may be stable in each. These results aren't independent: the hybrids start from r²SCAN's structures and spins, or from each other's, and try no other charge, and r²SCAN takes HSE06's band edges.", "formation_energy_from_the_elements_in_mid_gap": {"about": "The guest comes from its element at 0 K, and any atom that it replaces returns to its own, so no compound limits their chemical potentials. The Fermi level is in the middle of HSE06's gap, and each method has its own lowest charge there. The elements have r²SCAN's structures and magnetic orders in each method, but for weak moments and moves worth under 0.05 eV, and any change that r²SCAN found in a larger supercell is added in each. Unless it's noted otherwise, the r²SCAN and rev-vdW-DF2 values are VASP's, shifted by our DFT code's difference from it on single points in r²SCAN. The HSE06 value comes from the same code and supercells as its levels, with no dispersion forces. The rev-vdW-DF2 value comes from single points in VASP on r²SCAN's structures and spins, at each charge within 0.5 eV of the lowest in r²SCAN. HSE06's and rev-vdW-DF2's formation energies haven't been checked against measurements.", "r²SCAN": {"program": "VASP, shifted towards our DFT code", "charge": 0, "energy_eV": 4.34}, "HSE06": {"program": "our DFT code", "charge": 0, "energy_eV": 4.32, "by_charge_with_fermi_level_at_valence_band_top_eV": {"0": 4.32}}, "rev-vdW-DF2": {"program": "VASP, shifted towards our DFT code", "charge": 0, "energy_eV": 4.28}, "agreement": {"on_the_sign": "they agree", "spread_eV": 0.06, "spread_as_percent_of_the_mean_size": 1}}, "explaining_quantities": {"about": "These are for the first supercell, and the charges that came out stable, except those whose energy is only an estimate. Each functional relaxes from the last one's structure, and stops once it's predicted to gain under 8 meV more (16 in r²SCAN, after its first step), so distances may be a few hundredths of an Å off its own minimum, or still the last one's. One k-point can split bonds that should be equal, by as much as 6% for a soft centre in a narrow gap, and so a splitting of that size doesn't show a real distortion. A guest's move off its site may be false too. Orbitals are Kohn–Sham ones at the supercell's one k-point, which misses the band edges, and count from that functional's own valence-band top with no correction for the cell's charge, so they aren't transition levels. The nearest atoms needn't all be bonded.", "host_band_edges_on_r²SCAN's_structure_with_the_mean_potentials_aligned": {"r²SCAN": {"valence_band_top_eV": 0.0, "conduction_band_bottom_eV": 2.18}, "HSE06": {"valence_band_top_eV": -0.72, "conduction_band_bottom_eV": 2.58}}, "r²SCAN": {"moments_and_shares": "within VASP's atomic spheres", "nearest_atoms_of_the_replaced_atom_Å": {"O": [2.8, 2.8, 2.81, 2.81, 2.81, 2.81, 2.81, 2.81, 2.91, 2.91, 2.92, 2.92]}, "by_charge": {"0": {"nearest_atoms_Å": {"O": [2.5, 2.55, 2.59, 2.63, 2.77, 2.8, 2.86, 2.89, 3.1, 3.13, 3.16, 3.19]}, "guest_off_its_site_Å": 0.28, "largest_move_of_a_host_atom_Å": 0.08, "the_cell's_moment_μB": 0, "highest_filled_orbital": {"eV": -0.24, "percent_on_the_guest": 0}, "lowest_empty_orbital": {"eV": 2.59, "percent_on_the_guest": 0}}}}, "HSE06": {"moments_and_shares": "Hirshfeld's and Voronoi's, in our DFT code", "nearest_atoms_of_the_replaced_atom_Å": {"O": [2.78, 2.79, 2.79, 2.79, 2.81, 2.81, 2.82, 2.82, 2.93, 2.93, 2.93, 2.94]}, "by_charge": {"0": {"nearest_atoms_Å": {"O": [2.45, 2.51, 2.53, 2.58, 2.82, 2.82, 2.9, 2.9, 3.18, 3.22, 3.23, 3.27]}, "guest_off_its_site_Å": 0.35, "largest_move_of_a_host_atom_Å": 0.1, "the_cell's_moment_μB": 0, "highest_filled_orbital": {"eV": -0.24, "percent_on_the_guest": 19}, "lowest_empty_orbital": {"eV": 3.83, "percent_on_the_guest": 0}}}}, "DD-RSH-CAM": {"moments_and_shares": "Hirshfeld's and Voronoi's, in our DFT code", "nearest_atoms_of_the_replaced_atom_Å": {"O": [2.78, 2.79, 2.79, 2.79, 2.81, 2.81, 2.82, 2.82, 2.93, 2.93, 2.93, 2.94]}, "by_charge": {"0": {"nearest_atoms_Å": {"O": [2.42, 2.48, 2.5, 2.55, 2.83, 2.83, 2.91, 2.92, 3.21, 3.25, 3.25, 3.29]}, "guest_off_its_site_Å": 0.38, "largest_move_of_a_host_atom_Å": 0.1, "the_cell's_moment_μB": 0, "highest_filled_orbital": {"eV": -0.05, "percent_on_the_guest": 25}, "lowest_empty_orbital": {"eV": 4.81, "percent_on_the_guest": 0}}}}}, "structure": {"host": {"relaxed_in": "r²SCAN", "relaxed_by": "our DFT code", "cell": {"a": 3.972, "c": 4.113}, "sites": [["Ba", "1a", 0, 0, 0], ["Ti", "1b", 0.5, 0.5, 0.4818], ["O", "1b", 0.5, 0.5, 0.0394], ["O", "2c", 0.5, 0, 0.5223]], "starting_structure": "a measured one from the Crystallography Open Database"}, "defect_in_r²SCAN": {"supercell_vectors_Å": [[-3.972, -7.944, -4.113], [3.972, -7.944, 4.113], [-7.944, 3.972, 4.113]], "the_16_nearest_atoms_from_the_guest_by_charge_Å": {"0": [["O", -1.88, -0.03, -1.66], ["O", 0.08, 1.93, -1.67], ["O", 0.08, -1.97, -1.68], ["O", 2.03, -0.02, -1.67], ["O", -1.91, 1.96, 0.41], ["O", -1.92, -1.99, 0.41], ["O", 2.04, 1.97, 0.41], ["O", 2.04, -2.0, 0.41], ["O", -1.93, -0.02, 2.43], ["O", 0.08, 1.98, 2.42], ["O", 0.07, -2.02, 2.43], ["O", 2.07, -0.02, 2.43], ["Ti", -1.98, 2.01, -1.85], ["Ti", -1.98, -2.01, -1.85], ["Ti", 2.03, 1.98, -1.84], ["Ti", 2.02, -2.02, -1.85]]}}}, "notes": {"on all the methods": ["By its imaginary polar vibration the perfect crystal would distort at 0 K, and these numbers are for the undistorted form.", "Charges from +2 to 0 were calculated, in a supercell of 60 atoms whose images lie 9.8 Å apart. There, at one mean-value k-point, away from Γ, VASP relaxed 18 defect structures with PBEsol, and then, with r²SCAN, the best at each charge that the defect held. A relaxation stops, often at its first step in the second functional, once it is predicted to gain under 4 meV more in the first or 8 meV in the second (16 after its first step), and that gain is counted. One that runs out of steps may have up to 50 meV left. The size correction (after Kumagai and Oba) uses a static permittivity taken as 21 to over 200 by axis. In our DFT code's perturbation theory with r²SCAN a polar vibration is imaginary, at 130i cm⁻¹, so the crystal has no static permittivity of its own, and that vibration is taken as real and very soft. Of the structures in PBEsol, 4 began from random distortions, at a charge of 0. Where PBEsol left other forms near the best there, the lowest few were relaxed in r²SCAN too. That stage found no clearly lower state that is counted.", "Spin–orbit coupling is left out, and could move a level in the 6p shell of Pb by half an eV or more, though hardly one in its 6s shell. No run was made at a negative charge, since the search stops where PBEsol shows no level of the defect's own for more electrons, so such a state isn't ruled out.", "Only the nearest neighbours are listed, so longer bonds may be left out.", "Every value leaves out spin–orbit coupling, which in r²SCAN hardly changes the host's gap.", "The host was relaxed with its symmetry kept. On a coarser k-mesh that both codes took, VASP's gap with the supercell's PAW files differs from our DFT code's in HSE06 by −0.095 eV (−2.9%), and in DD-RSH-CAM by −0.104 eV (−2.4%). The conduction-band bottom is set by our DFT code's gap, so depths below it from VASP's cells would change by as much against VASP's own.", "DD-RSH-CAM's share of exact exchange comes from the electronic permittivity in r²SCAN, and wasn't made self-consistent. Fitted to the screening in the random-phase approximation on r²SCAN's bands, its inverse range is 1.45 Å⁻¹.", "The search can still miss a lower structure. In 91 settled defects of a random sample, twelve further random starting structures at each charge that they held lowered the least energy at some Fermi level by over 0.1 eV in 11, in r²SCAN's first supercell. The median of those falls was 0.4 eV (17% of the gap), and the largest 1.9 eV. Counting unstable charges too, 27 of 424 states fell by over 0.1 eV. This record's values include no such further random structures.", "To scale any error here, 0.1 eV is 3% of this crystal's gap in HSE06. The tests and other runs of ours that the methods' notes cite mostly used earlier builds of the programs."], "on r²SCAN": ["Aligned by the mean electrostatic potential, HSE06's valence-band top lies 0.73 eV below r²SCAN's, and its conduction-band bottom 0.40 eV above r²SCAN's, whose gap is 2.18 eV with the supercell's settings. Unless it is said below, a deep level stays put while those edges move, so its depth changes by that edge's shift.", "With r²SCAN, VASP also relaxed the states that are stable or nearly so in a larger supercell, of 130 atoms whose images lie 12.6 Å apart, and corrected them likewise. That changed their energies by −0.02 eV at 0. The results include those changes, while the structures are the first cell's. Any other charge takes the change of the nearest one that was repeated. Counting from the valence-band top, the first cell alone gave no level in the gap.", "The defect is neutral at every Fermi level, with no level in the gap.", "At a charge of 0, it has 9 O at 2.50 to 3.10 Å, where Ba had 12 O at 2.79 to 2.93 Å (of which 3 O are now 3.13 to 3.19 Å away), and lies 0.3 Å off the site.", "O₂ is taken as no richer than at 1000 K and 1 bar, and all else is at 0 K.", "In such a compound of Ti, HSE06's gap may be too wide as well as too narrow, and the levels' depths err with it. The edges' error also passes into the formation energies of charged states, and of those with a shallow or localised carrier.", "The chemical potentials rest on energies at 0 K in r²SCAN, by our DFT code, of the elements, the host and any competing phases, each relaxed within its symmetry and searched for lower magnetic states in small cells. Those phases were picked from lists of known and predicted crystals by earlier calculations and learned potentials' estimates, so one may have been missed. Unmeasured cells that seem to be only the host with a little of the guest weren't counted.", "The formation energy depends only on the difference between the two chemical potentials, and other pairs may give the same."], "on HSE06": ["Our DFT code then relaxed the perfect cell and one of the defect's structures in HSE06, on the same lattice. The perfect cell's atoms moved by up to 0.03 Å, which gained 0.16 eV, and the defect's structures were given the same moves beforehand. The valence-band top and the gap of 3.35 eV are HSE06's by our DFT code for the crystal's own cell, whose atoms were relaxed likewise, but on a k-mesh and with its symmetry kept. That widened the gap by 0.04 eV.", "At each structure's end our DFT code searched for a lower electronic state, with the net spin free. The atoms were held in that search, so it can miss a state that is lower only once they have moved. For the states that count it found none more than 0.03 eV lower.", "With r²SCAN, VASP also relaxed the states that are stable or nearly so in a larger supercell, of 130 atoms whose images lie 12.6 Å apart, and corrected them likewise. That changed their energies by −0.02 eV at 0. HSE06 wasn't run in that cell, and its energies at those charges are given the same changes. Any other charge takes the change of the nearest one that was repeated.", "The defect is neutral at every Fermi level, with no level found in the gap. No positive state was found to be stable in the gap. No negative state was found to be stable in the gap.", "Counting from the valence-band top, the study from r²SCAN's energies, in HSE06's gap of 3.31 eV on r²SCAN's structure, has no level in the gap.", "At a charge of 0, it has 8 O at 2.45 to 2.90 Å, where Ba had 12 O at 2.78 to 2.94 Å (of which 4 O are now 3.18 to 3.27 Å away), and lies 0.3 Å off the site.", "The defect's own relaxation in HSE06 gained 0.05 eV at 0.", "In such a compound of Ti, HSE06's gap may be too wide as well as too narrow, and the levels' depths err with it."], "on DD-RSH-CAM": ["Our DFT code then relaxed the perfect cell and one of the defect's structures in DD-RSH-CAM, on the same lattice. The perfect cell's atoms moved by up to 0.04 Å, which gained 0.24 eV, and the defect's structures were given the same moves beforehand. The valence-band top and the gap of 4.31 eV are DD-RSH-CAM's by our DFT code for the crystal's own cell, whose atoms were relaxed likewise, but on a k-mesh and with its symmetry kept. That widened the gap by 0.05 eV. DD-RSH-CAM's share of exact exchange falls from 100% at short range to 18% at long range, which is the inverse of the crystal's electronic permittivity, and is half way between at 0.3 Å. Where a band edge is made of d levels whose shell isn't full, DD-RSH-CAM's gap can be far too wide: by 1 to 3 eV in the monoxides from MnO to NiO (Liu et al., 2020, J. Phys.: Condens. Matter 32, 015502). In our tests it is 0.7 eV too wide in TiO₂, whose shell is empty, and in LiCoO₂, whose cobalt has no moment, it is 6.5 eV where HSE06 gives 4.2.", "At each structure's end our DFT code searched for a lower electronic state, with the net spin free. The atoms were held in that search, so it can miss a state that is lower only once they have moved. For the states that count it found none more than 0.03 eV lower.", "With r²SCAN, VASP also relaxed the states that are stable or nearly so in a larger supercell, of 130 atoms whose images lie 12.6 Å apart, and corrected them likewise. That changed their energies by −0.02 eV at 0. DD-RSH-CAM wasn't run in that cell, and its energies at those charges are given the same changes. Any other charge takes the change of the nearest one that was repeated.", "The defect is neutral at every Fermi level, with no level found in the gap. No positive state was found to be stable in the gap. No negative state was found to be stable in the gap.", "Counting from the valence-band top, the study from r²SCAN's energies, in HSE06's gap of 3.3 eV, has no level in the gap.", "At a charge of 0, it has 8 O at 2.42 to 2.92 Å, where Ba had 12 O at 2.77 to 2.95 Å (of which 4 O are now 3.21 to 3.29 Å away), and lies 0.4 Å off the site.", "The defect's own relaxation in DD-RSH-CAM gained 0.05 eV at 0."]}, "run_times": ["HSE06 single point, with a search for lower states, in our DFT code (60 atoms): 219 s on 8 vCPUs (AMD EPYC).", "HSE06 relaxation, with a search for lower states, in our DFT code, 2 runs (60 atoms): 163 to 354 s each on 8 vCPUs (AMD EPYC).", "HSE06 band edges of the host in our DFT code (5 atoms): 8 s on 16 vCPUs (AMD EPYC).", "HSE06 relaxation of the host's own cell in our DFT code (5 atoms): 14 s on 8 vCPUs (AMD EPYC).", "HSE06 band edges of the host in our DFT code (5 atoms): 40 s on 8 vCPUs (Intel Xeon).", "DD-RSH-CAM single point, with a search for lower states, in our DFT code (60 atoms): 339 s on 8 vCPUs (AMD EPYC).", "DD-RSH-CAM relaxation, with a search for lower states, in our DFT code, 2 runs (60 atoms): 299 to 618 s each on 8 vCPUs (AMD EPYC).", "DD-RSH-CAM band edges of the host in our DFT code (5 atoms): 9 s on 16 vCPUs (AMD EPYC).", "DD-RSH-CAM relaxation of the host's own cell in our DFT code (5 atoms): 21 s on 8 vCPUs (AMD EPYC).", "DD-RSH-CAM band edges of the host in our DFT code (5 atoms): 21 s on 8 vCPUs (AMD EPYC).", "HSE06 single point of a reference in our DFT code, 2 runs (1 atoms): 18 to 19 s each on 8 vCPUs (AMD EPYC).", "r²SCAN single point, with a search for lower states, in our DFT code, 2 runs (60 atoms): 29 to 70 s each on 8 vCPUs (AMD EPYC, Intel Xeon).", "r²SCAN single point of a reference in our DFT code, 2 runs (1 atoms): 2 to 4 s each on 8 vCPUs (AMD EPYC)."]}